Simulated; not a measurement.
{"material": "amorphous SiO₂/largely crystalline HfO₂ with an oxide layer of 50% Ba and 50% Mg", "family": "dipole layers between amorphous silica and largely crystalline hafnia", "design": {"dopant": "Ba", "codopant": "Mg", "share": 50}, "added_cations_1e14_per_cm2": {"Ba": 3.63, "Mg": 3.63}, "method": "Learned potentials made this structure. NEP89 quenched the two films, and PET-MAD relaxed them, and then, with every mass set to 25 u, melted the middle of the stack at 5000 K, held it at 3200 K for 4.5 ps, cooled it to 1400 K in 9 ps and then to 100 K, and relaxed it. r²SCAN at 500 eV (PAW, Γ point, dipole correction) then relaxed it for up to 12 steps, towards 0.12 eV/Å. Atoms tagged 0 stayed where the potentials put them, and those tagged 2 moved as one body. The undoped stacks' and crystalline oxides' values were calculated beforehand in the DFT code, with the same PAW files. A threshold shift is the vacuum step of a blank, which is the same stack with a layer of HfO₂, less this stack's.", "check_against_measurements": "This method missed its check: for six elements, differences between mean shifts were 0.32 V off, where 0.25 was allowed and predicting no change gives 0.44. That supports a large change's direction, and not its size. The other quantities are unchecked. No measured shift was compared for Ba.", "limits": "There is no silicon channel, gate metal or fixed charge, and the layer was put at the interface by hand. The potentials have no explicit long-range electrostatics. PET-MAD's energies favour large dipoles more than r²SCAN's do, so it probably exaggerates differences between layers. The slab's free faces can set its gap. The melt's height is fixed by an assumed volume for each oxide, which the added thickness mostly repeats.", "note": "This is one small glass. Its step scatters from glass to glass by 0.6 to 1.2 V, depending on the layer, so only the mean of many is a prediction. A state's shares are as the DFT code divides it among the atoms, and another division would give other shares.", "zero_of_the_shifts": "The blank only adds HfO₂ to HfO₂, which should shift nothing, yet its vacuum step lies 0.26 ± 0.05 V from that of the stack with no layer, for an unknown cause. So the zero of these shifts is unsure by about that much, and those from the blank were mostly more negative than the measured ones.", "threshold_shift_of_all_cells_V": {"mean": -0.983, "standard_error": 0.074, "cells": 128, "mean_from_the_stack_with_no_layer": -0.718}, "r2SCAN": {"vacuum_step_hafnia_less_silica_eV": -0.966, "slab_gap_eV": 3.744, "highest_filled_state_shares": {"O": 0.93, "Si": 0.0, "Hf": 0.03, "Mg": 0.01, "Ba": 0.02}, "lowest_empty_state_shares": {"O": 0.4, "Si": 0.0, "Hf": 0.59, "Mg": 0.0, "Ba": 0.01}, "threshold_shift_V": -0.061, "largest_force_left_eV_per_angstrom": 0.076, "dopants": {"Ba": {"effective_coordination_number": 5.08, "oxygen_bond_angstrom": 2.675, "share_of_its_oxygens_on_Si": 0.47, "share_of_its_oxygens_on_Hf": 0.59}, "Mg": {"effective_coordination_number": 4.25, "oxygen_bond_angstrom": 2.024, "share_of_its_oxygens_on_Si": 0.23, "share_of_its_oxygens_on_Hf": 0.77}}, "Si_O_Si_bridges": 45, "oxygens_on_one_Si": 6, "O_O_bonds": 0}, "structure_from_the_learned_potentials": {"cell_angstrom": [10.5, 10.5, 29.0], "elements": "O Si O Si O O O O O O Si O Si O O O O Si O Si O O O Si O O Si O O O O Si Si Si O O Si O Si O O O O O O O Si Si Si O Si O Si Si O Si O O O O Si O Si Si O O O O O O Si O O Hf O O O O O O O Hf O O Hf O O Hf Hf Hf Hf O O O O O Hf O O O O O Hf O Hf Hf Hf O Hf O Hf Hf O O O Hf O Hf Hf O O O O Hf O O O O O O Hf O O Hf O O Hf O O Hf Hf O O O O O Mg Ba O O O Ba Mg Ba O Ba Mg O Mg O", "tags": "1000110001011011010110111001100111110001110011100010011110000100000001001121121222111222111222112121122121211221121121122122122221122211211222111111111111111111", "positions_angstrom": [[1.22, 2.873, 10.668], [8.499, 0.38, 6.579], [6.005, 5.307, 8.172], [9.253, 5.872, 7.114], [5.682, 1.782, 12.159], [6.652, 3.566, 10.322], [2.183, 1.842, 8.36], [8.112, 10.235, 8.022], [0.698, 2.908, 6.44], [6.039, 8.921, 9.364], [9.8, 2.844, 7.287], [10.447, 5.906, 10.441], [0.993, 1.78, 9.5], [5.594, 0.103, 7.553], [2.613, 5.642, 11.205], [10.382, 2.104, 12.926], [1.512, 9.627, 8.029], [8.494, 8.817, 12.226], [10.091, 1.973, 8.623], [9.691, 7.248, 9.883], [4.322, 4.452, 9.716], [7.318, 10.379, 5.567], [6.596, 0.842, 10.0], [4.213, 5.432, 11.005], [9.918, 9.702, 12.234], [7.854, 5.862, 6.282], [1.434, 7.113, 6.265], [1.886, 9.308, 12.304], [3.208, 8.549, 9.874], [1.994, 0.681, 6.0], [9.397, 4.352, 7.653], [2.019, 7.976, 13.304], [0.712, 9.56, 11.191], [1.15, 2.887, 12.337], [0.862, 6.982, 12.655], [8.284, 7.998, 13.561], [5.011, 2.874, 6.364], [5.503, 6.865, 6.064], [4.252, 7.87, 6.072], [8.534, 7.862, 10.871], [1.295, 0.4, 15.475], [0.962, 0.396, 10.357], [9.069, 6.907, 8.378], [4.816, 9.271, 5.356], [0.377, 8.391, 10.094], [4.947, 6.928, 10.861], [6.249, 3.384, 11.934], [2.5, 8.381, 8.42], [2.096, 2.129, 6.756], [8.59, 2.023, 6.557], [4.797, 8.491, 10.344], [5.71, 4.23, 5.783], [5.738, 3.947, 9.048], [1.045, 5.732, 11.63], [7.438, 3.58, 12.92], [6.138, 0.364, 11.493], [0.721, 4.486, 12.6], [1.685, 7.072, 7.885], [0.053, 6.23, 6.146], [9.991, 10.393, 6.273], [1.025, 9.971, 6.499], [5.013, 4.541, 12.17], [6.66, 10.376, 8.735], [6.28, 5.552, 6.571], [3.852, 8.416, 7.539], [5.303, 1.534, 5.482], [3.381, 3.003, 6.33], [5.571, 2.79, 7.909], [1.128, 8.597, 5.67], [2.525, 2.628, 13.102], [5.718, 0.02, 5.93], [2.946, 6.941, 5.579], [0.758, 7.798, 19.721], [7.637, 0.648, 16.301], [6.303, 9.204, 21.824], [4.232, 3.521, 16.306], [3.438, 7.29, 13.393], [6.3, 3.958, 21.825], [10.006, 2.818, 18.107], [8.053, 3.632, 23.636], [8.052, 8.883, 23.637], [4.55, 5.072, 22.119], [4.487, 5.528, 19.906], [0.949, 0.232, 19.835], [2.516, 6.718, 19.493], [9.801, 9.206, 21.821], [1.059, 1.189, 23.584], [8.051, 10.321, 22.111], [1.014, 4.161, 17.865], [2.854, 1.156, 19.442], [9.918, 9.389, 18.919], [9.804, 1.231, 21.63], [4.553, 1.189, 23.583], [2.799, 3.959, 21.826], [2.39, 2.959, 18.758], [8.695, 4.299, 15.683], [4.553, 10.32, 22.112], [6.304, 0.049, 17.862], [1.05, 3.63, 23.644], [9.856, 5.459, 17.783], [0.269, 8.617, 17.253], [6.302, 6.482, 21.634], [2.801, 7.736, 23.215], [4.774, 2.365, 19.219], [2.801, 2.483, 23.211], [6.45, 1.207, 19.512], [9.802, 2.485, 23.212], [5.767, 7.76, 18.36], [4.658, 9.325, 17.953], [1.047, 8.883, 23.638], [1.052, 5.07, 22.118], [9.778, 6.394, 19.553], [1.425, 8.22, 14.792], [2.804, 1.236, 21.624], [8.199, 0.036, 20.038], [4.312, 4.009, 18.139], [4.547, 3.63, 23.639], [6.346, 6.297, 19.453], [8.132, 3.85, 17.531], [9.805, 3.955, 21.825], [8.044, 1.193, 23.581], [1.047, 5.222, 19.958], [1.058, 6.442, 23.588], [1.05, 10.322, 22.11], [8.582, 7.882, 19.051], [2.806, 6.486, 21.631], [2.8, 9.21, 21.829], [9.801, 6.481, 21.634], [8.053, 6.441, 23.589], [8.078, 5.331, 20.014], [1.952, 9.306, 16.474], [6.3, 1.232, 21.625], [4.553, 8.879, 23.637], [6.302, 7.733, 23.216], [6.308, 4.877, 18.012], [1.15, 3.535, 16.055], [9.802, 7.738, 23.213], [2.995, 0.297, 17.674], [9.31, 0.309, 17.627], [6.3, 2.484, 23.209], [8.054, 5.071, 22.116], [4.552, 6.439, 23.593], [4.52, 10.378, 19.931], [2.715, 5.462, 17.866], [4.013, 9.086, 16.038], [2.962, 8.246, 18.355], [0.008, 0.466, 13.936], [4.054, 1.353, 14.973], [7.365, 10.011, 12.132], [4.939, 9.696, 11.51], [7.048, 2.426, 16.692], [2.903, 4.786, 14.572], [0.086, 1.687, 16.47], [5.669, 8.274, 14.143], [6.364, 10.485, 15.004], [9.646, 6.711, 15.407], [8.829, 3.033, 14.115], [7.735, 2.637, 19.313], [9.454, 1.687, 19.653], [9.146, 1.294, 15.096]]}, "structure_after_r2SCAN": {"cell_angstrom": [10.5, 10.5, 29.0], "elements": "O Si O Si O O O O O O Si O Si O O O O Si O Si O O O Si O O Si O O O O Si Si Si O O Si O Si O O O O O O O Si Si Si O Si O Si Si O Si O O O O Si O Si Si O O O O O O Si O O Hf O O O O O O O Hf O O Hf O O Hf Hf Hf Hf O O O O O Hf O O O O O Hf O Hf Hf Hf O Hf O Hf Hf O O O Hf O Hf Hf O O O O Hf O O O O O O Hf O O Hf O O Hf O O Hf Hf O O O O O Mg Ba O O O Ba Mg Ba O Ba Mg O Mg O", "tags": "1000110001011011010110111001100111110001110011100010011110000100000001001121121222111222111222112121122121211221121121122122122221122211211222111111111111111111", "positions_angstrom": [[1.197, 2.928, 10.603], [8.499, 0.38, 6.579], [6.005, 5.307, 8.172], [9.253, 5.872, 7.114], [5.612, 1.802, 12.125], [6.628, 3.577, 10.32], [2.183, 1.842, 8.36], [8.112, 10.235, 8.022], [0.698, 2.908, 6.44], [6.041, 8.918, 9.353], [9.8, 2.844, 7.287], [10.393, 5.903, 10.38], [0.989, 1.794, 9.485], [5.594, 0.103, 7.553], [2.558, 5.644, 11.089], [10.231, 2.166, 12.757], [1.512, 9.627, 8.029], [8.443, 8.862, 12.155], [10.091, 1.973, 8.623], [9.668, 7.268, 9.864], [4.292, 4.441, 9.655], [7.318, 10.379, 5.567], [6.526, 0.868, 9.968], [4.161, 5.431, 10.932], [9.898, 9.695, 12.178], [7.854, 5.862, 6.282], [1.434, 7.113, 6.265], [1.882, 9.328, 12.241], [3.206, 8.559, 9.869], [1.994, 0.681, 6.0], [9.397, 4.352, 7.653], [2.008, 7.981, 13.199], [0.697, 9.57, 11.147], [1.048, 2.918, 12.257], [0.843, 7.006, 12.539], [8.194, 8.053, 13.486], [5.011, 2.874, 6.364], [5.503, 6.865, 6.064], [4.252, 7.87, 6.072], [8.502, 7.89, 10.822], [1.032, 0.423, 15.283], [0.952, 0.421, 10.346], [9.069, 6.907, 8.378], [4.816, 9.271, 5.356], [0.362, 8.402, 10.051], [4.929, 6.903, 10.787], [6.15, 3.407, 11.904], [2.5, 8.381, 8.42], [2.096, 2.129, 6.756], [8.59, 2.023, 6.557], [4.8, 8.485, 10.335], [5.71, 4.23, 5.783], [5.738, 3.947, 9.048], [1.008, 5.739, 11.541], [7.321, 3.689, 12.873], [6.104, 0.386, 11.475], [0.662, 4.524, 12.538], [1.685, 7.072, 7.885], [0.053, 6.23, 6.146], [9.991, 10.393, 6.273], [1.025, 9.971, 6.499], [4.893, 4.528, 12.116], [6.66, 10.376, 8.735], [6.28, 5.552, 6.571], [3.852, 8.416, 7.539], [5.303, 1.534, 5.482], [3.381, 3.003, 6.33], [5.571, 2.79, 7.909], [1.128, 8.597, 5.67], [2.4, 2.622, 13.037], [5.718, 0.02, 5.93], [2.946, 6.941, 5.579], [0.426, 7.868, 19.46], [7.395, 0.719, 16.064], [5.952, 9.286, 21.553], [3.964, 3.514, 16.136], [3.426, 7.292, 13.251], [5.95, 4.039, 21.554], [9.682, 2.902, 17.855], [7.703, 3.713, 23.365], [7.702, 8.964, 23.366], [4.2, 5.153, 21.848], [4.142, 5.64, 19.633], [0.608, 0.303, 19.572], [2.182, 6.774, 19.231], [9.451, 9.287, 21.55], [0.709, 1.271, 23.313], [7.701, 10.402, 21.84], [0.676, 4.24, 17.608], [2.531, 1.241, 19.195], [9.604, 9.441, 18.679], [9.454, 1.312, 21.359], [4.203, 1.271, 23.312], [2.448, 4.04, 21.555], [2.046, 3.027, 18.495], [8.404, 4.424, 15.467], [4.203, 10.401, 21.841], [5.972, 0.167, 17.581], [0.699, 3.711, 23.373], [9.54, 5.543, 17.534], [-0.045, 8.681, 17.006], [5.952, 6.563, 21.363], [2.451, 7.817, 22.944], [4.419, 2.443, 19.027], [2.451, 2.564, 22.94], [6.117, 1.288, 19.258], [9.452, 2.566, 22.941], [5.495, 7.815, 18.01], [4.374, 9.402, 17.744], [0.697, 8.964, 23.367], [0.701, 5.151, 21.847], [9.434, 6.471, 19.294], [1.385, 8.162, 14.677], [2.454, 1.317, 21.352], [7.839, 0.103, 19.772], [3.967, 4.072, 17.936], [4.197, 3.711, 23.368], [6.023, 6.382, 19.175], [7.798, 3.945, 17.276], [9.454, 4.036, 21.554], [7.694, 1.274, 23.31], [0.709, 5.294, 19.68], [0.708, 6.523, 23.316], [0.7, 10.403, 21.839], [8.237, 7.957, 18.808], [2.456, 6.567, 21.36], [2.45, 9.291, 21.558], [9.451, 6.563, 21.363], [7.703, 6.523, 23.318], [7.735, 5.396, 19.731], [1.689, 9.349, 16.301], [5.95, 1.313, 21.354], [4.203, 8.96, 23.366], [5.952, 7.815, 22.945], [5.953, 4.952, 17.76], [0.8, 3.654, 15.783], [9.452, 7.819, 22.942], [2.694, 0.369, 17.451], [9.025, 0.395, 17.415], [5.949, 2.566, 22.938], [7.703, 5.153, 21.845], [4.202, 6.52, 23.322], [4.196, 10.439, 19.676], [2.387, 5.534, 17.581], [3.786, 9.203, 15.837], [2.662, 8.313, 18.119], [-0.224, 0.538, 13.765], [3.898, 1.304, 14.781], [7.406, 10.11, 12.035], [4.95, 9.677, 11.506], [6.777, 2.502, 16.39], [2.753, 4.829, 14.448], [-0.159, 1.726, 16.277], [5.608, 8.11, 14.261], [6.221, 10.443, 14.744], [9.621, 6.655, 15.114], [8.728, 3.129, 13.984], [7.396, 2.708, 19.036], [9.112, 1.735, 19.361], [8.922, 1.378, 14.9]]}, "run_times": ["melt and quench of 2 cells with the learned potential PET-MAD, 64 runs (160 atoms): 2,010 to 4,848 s each on 4 vCPUs (AMD EPYC, Intel Xeon).", "r²SCAN relaxation, 128 runs (160 atoms): 110 to 1,041 s each on 16 vCPUs (AMD EPYC, Intel Xeon).", "HSE06 single point, 4 runs (160 atoms): 398 to 559 s each on 16 vCPUs (AMD EPYC)."]}